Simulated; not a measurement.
{"series": "Ions by the loss of X from B(NH3)X2, in the gas", "what_changes": "the ligand X", "about": "These values are gathered from the members' own records, and the series may have further members that aren't given here. A pair of members is compared in the methods that have both. The methods disagree on it if two put it in opposite orders, each by more than any stated margin, and it's otherwise too close to tell if one is within that margin. Signs are counted likewise. A percentage is null where the mean size is within the margin. Agreement between methods doesn't show that they're right.", "quantities": [{"quantity": "the threshold at 0 K of dissociative attachment, with the electron on what is lost, in eV"}, {"quantity": "the threshold at 0 K of dissociative ionisation, in eV", "methods_and_checks": ["A threshold is the least energy that an electron has to bring for the parts at rest, with no barrier or resonance calculated, and a negative one means that the step gives out energy. Single points in PySCF, in a triple-zeta basis with diffuse functions (quadruple zeta for CCSD(T)), on ωB97X-D3(BJ) structures, with a shared spin–orbit shift and, unless the value is vertical, zero-point energy. A member may never have been made. Each ion has the lowest form that any start reached. Other isomers weren't searched for, and may lie lower. The check that follows covers only the members that are marked as within it. On 16 measured thresholds of dissociative ionisation (of halomethanes, three hydrides and three carbonyls), ωB97M-V is off by a mean of 0.25 eV (2.1%), which passes the limit of 3% that was set beforehand, as do its trends."], "members": [{"member": "e⁻ + BH2(NH3) → BH(NH3)⁺ + H + 2 e⁻ (X = H)", "ωB97M-V": 10.33, "PBE0-D3(BJ)": 10.31, "r²SCAN-D4": 10.36, "B2GP-PLYP-D3(BJ)": 10.2, "CCSD(T)": 10.34}, {"member": "e⁻ + BMe2(NH3) → BMe(NH3)⁺ + CH3 + 2 e⁻ (X = Me)", "ωB97M-V": 9.49, "PBE0-D3(BJ)": 9.49, "r²SCAN-D4": 9.32, "B2GP-PLYP-D3(BJ)": 9.36, "CCSD(T)": 9.52}, {"member": "e⁻ + BF2(NH3) → BF(NH3)⁺ (rearranged) + F + 2 e⁻ (X = F)", "note": "BF(NH3)⁺ has 1 new B–N contact at a bonding distance (1.57 Å). So this value isn't comparable with an intact ion's.", "ωB97M-V": 12.64, "PBE0-D3(BJ)": 12.62, "r²SCAN-D4": 12.7, "B2GP-PLYP-D3(BJ)": 12.6, "CCSD(T)": 12.68}, {"member": "e⁻ + BCl2(NH3) → BCl(NH3)⁺ + Cl + 2 e⁻ (X = Cl)", "ωB97M-V": 10.87, "PBE0-D3(BJ)": 10.94, "r²SCAN-D4": 10.93, "B2GP-PLYP-D3(BJ)": 10.78, "CCSD(T)": 10.87}], "agreement": {"margin": 0.05, "all methods": {"on_each_member's_sign": {"agree": 4, "disagree": 0}, "on_each_pair's_order": {"agree": 6, "disagree": 0}}, "PBE0-D3(BJ) against ωB97M-V": {"on_each_member's_sign": {"agree": 4, "disagree": 0}, "on_each_pair's_order": {"agree": 6, "disagree": 0}, "mean_difference": 0.0075, "mean_absolute_difference_as_percent_of_the_mean_size": 0.3, "mean_absolute_difference_in_changes_between_members_as_percent_of_their_mean_size": 2.9}, "r²SCAN-D4 against ωB97M-V": {"on_each_member's_sign": {"agree": 4, "disagree": 0}, "on_each_pair's_order": {"agree": 6, "disagree": 0}, "mean_difference": -0.005, "mean_absolute_difference_as_percent_of_the_mean_size": 0.7, "mean_absolute_difference_in_changes_between_members_as_percent_of_their_mean_size": 7.2}, "B2GP-PLYP-D3(BJ) against ωB97M-V": {"on_each_member's_sign": {"agree": 4, "disagree": 0}, "on_each_pair's_order": {"agree": 6, "disagree": 0}, "mean_difference": -0.0975, "mean_absolute_difference_as_percent_of_the_mean_size": 0.9, "mean_absolute_difference_in_changes_between_members_as_percent_of_their_mean_size": 3.1}, "CCSD(T) against ωB97M-V": {"on_each_member's_sign": {"agree": 4, "disagree": 0}, "on_each_pair's_order": {"agree": 6, "disagree": 0}, "mean_difference": 0.02, "mean_absolute_difference_as_percent_of_the_mean_size": 0.2, "mean_absolute_difference_in_changes_between_members_as_percent_of_their_mean_size": 1.4}}}, {"quantity": "the threshold at 0 K of dissociative attachment, with the electron on what remains, in eV"}]}